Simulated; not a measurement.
{"formula": "Ta5Si3", "space_group": "I4/mcm", "property": "lattice thermal conductivity", "of": {"temperature_K": 600}, "method": {"name": "the phonons' Boltzmann equation with three-phonon, four-phonon and isotope scattering but none by electrons, and wave-like tunnelling between branches, on forces from r²SCAN", "program": "The DFT code, phono3py 4.13 and FourPhonon 1.3, with our own scripts for the force constants", "known_error": "In our test on six metals, against the lattice's part in published calculations that have the electrons' scattering, three came within 15% and three were about 2 to 4 times too high, and four carbides and nitrides that we checked for their high values were 4 to 9 times too high."}, "notes": ["The conductivity is a mean over directions, for the perfect lattice as it is at 0 K, whether or not that survives to this temperature.", "The force constants were fitted to the forces in 68 randomly displaced supercells, without the long-range forces of Born charges, which need a gap.", "In r²SCAN the crystal has no gap, or one of under 0.1 eV. Heat that electrons carry, which is most of a good metal's, is left out, and so is their scattering of phonons. In our test, InAs, InSb and black phosphorus, whose calculated gaps are under 0.1 eV, came within 13% of their measured conductivities. Cu, TiC and θ-TaN came within 15% of the lattice's part in published calculations that have that scattering, but W was 4 times as high. Al was about 2 to 3.5 times as high as published even without it. TiN, HfN, TaC and NbC, which were checked for their high values, were 4 to 9 times as high as published lattice parts.", "The strongest bonds set the cubic forces' share, which says little of a loosely held atom.", "The carriers' medians are weighted by the heat that each mode carries, and that of the free path needn't be the product of the other two. These medians follow whichever modes still carry the heat, so more scattering can raise them.", "Branches are counted from the lowest at each wavevector.", "The phonons' mesh has 450 wavevectors, and a listed mode's share of the heat is that of all its equivalent wavevectors together. The modes nearest Γ also stand for the longer waves that the mesh misses, so their shares, and those of the lowest frequencies, depend on the mesh.", "Tunnelling between branches is in the conductivity, and is left out of the shares of the heat and of the medians.", "The grains' walls are taken to scatter every phonon. The values by axis within one grain have the bulk crystal's tunnelling.", "An element's sites are numbered in the order in which the structure lists them.", "The heat capacity and the diffusivity too are the vibrations' alone.", "The supercells' electrons are smeared by 0.2 eV, which weakens any anomaly that comes from the Fermi surface.", "Wavevectors q are in the reciprocal axes of the conventional cell.", "The values leave out spin–orbit coupling.", "The remaining notes are on the crystal's structure and ground state.", "A real form can lie above another if it is made at high pressure or temperature. DFT can also misrank two forms, as r²SCAN puts rutile above anatase, and hcp Co above bcc."], "caution": "Some of these results are doubtful; see the notes after them.", "values": {"conductivity_W_per_m_K": 5.9, "conductivity_by_axis_W_per_m_K": {"a": 6.0, "b": 6.0, "c": 5.5}, "isotopically_pure_conductivity_W_per_m_K": 6.0, "conductivity_in_100_nm_grains_W_per_m_K": 4.0, "conductivity_by_axis_within_one_100_nm_grain_W_per_m_K": {"a": 3.8, "b": 3.8, "c": 4.3}, "frequency_below_which_heat_is_carried_in_100_nm_grains_cm-1": {"50%": 79, "90%": 184}, "percent_of_heat_by_the_lowest_three_branches_in_100_nm_grains": 56, "lattice_thermal_diffusivity_mm2_per_s": 2.3, "isochoric_heat_capacity_MJ_per_m3_K": 2.55, "heat_carriers": {"median_free_path_nm": 41, "median_speed_km_per_s": 2.9, "median_lifetime_ps": 13, "percent_of_heat_capacity_that_carries_half_the_heat": 0.95}, "frequency_below_which_heat_is_carried_cm-1": {"50%": 70, "90%": 157}, "percent_of_heat_by_frequency_cm-1": {"0 to 25": 5, "25 to 50": 21, "50 to 75": 31, "75 to 100": 19, "100 to 125": 7, "125 to 150": 6, "150 to 175": 3, "175 to 200": 2, "200 to 225": 0, "225 to 250": 1, "over 250": 5}, "percent_of_heat_by_branch": {"1": 16, "2": 23, "3": 25, "4": 10, "5": 1, "6": 3, "7 to 48": 22}, "modes_that_carry_the_most_heat": [{"branch": 3, "at": "q = (1/5, 0, 0)", "equivalent_wavevectors": 4, "frequency_cm-1": 38, "speed_km_per_s": 5.6, "lifetime_ps": 37, "percent_of_heat": 5.3}, {"branch": 4, "at": "q = (2/5, 1/5, 0)", "equivalent_wavevectors": 8, "frequency_cm-1": 82, "speed_km_per_s": 4.8, "lifetime_ps": 30, "percent_of_heat": 4.4}, {"branch": 3, "at": "q = (1/5, 0, 1/9)", "equivalent_wavevectors": 8, "frequency_cm-1": 50, "speed_km_per_s": 4.8, "lifetime_ps": 22, "percent_of_heat": 4.2}, {"branch": 3, "at": "q = (1/5, 1/5, 0)", "equivalent_wavevectors": 4, "frequency_cm-1": 54, "speed_km_per_s": 5.4, "lifetime_ps": 29, "percent_of_heat": 3.4}, {"branch": 3, "at": "q = (1/5, 1/5, 1/9)", "equivalent_wavevectors": 8, "frequency_cm-1": 62, "speed_km_per_s": 4.8, "lifetime_ps": 19, "percent_of_heat": 3.3}, {"branch": 3, "at": "q = (2/5, 0, 0)", "equivalent_wavevectors": 4, "frequency_cm-1": 74, "speed_km_per_s": 5.1, "lifetime_ps": 31, "percent_of_heat": 2.6}, {"branch": 2, "at": "q = (1/5, 0, 0)", "equivalent_wavevectors": 4, "frequency_cm-1": 23, "speed_km_per_s": 3.4, "lifetime_ps": 49, "percent_of_heat": 2.5}, {"branch": 4, "at": "q = (2/5, 1/5, 1/9)", "equivalent_wavevectors": 16, "frequency_cm-1": 87, "speed_km_per_s": 4.1, "lifetime_ps": 12, "percent_of_heat": 2.5}], "heat_capacity_weighted_anharmonic_linewidth_percent_of_frequency": 1.5, "cubic_forces_at_classical_thermal_displacements_percent_of_harmonic": 16, "four_phonon_percent_of_heat_carrying_phonons_scattering": 7, "tunnelling_percent_of_conductivity": 4}, "structure": {"cell": {"a": 9.957, "c": 5.094}, "sites": [["Ta", "4b", 0, 0.5, 0.25], ["Ta", "16k", 0.0751, 0.2198, 0], ["Si", "4a", 0, 0, 0.25], ["Si", "8h", 0.1653, 0.6653, 0]], "relaxed_in": "r²SCAN", "starting_structure": "a measured one from the Crystallography Open Database"}, "ground_state": {"method": "r²SCAN", "program": "dft", "energy_above_hull_meV_per_atom": 53, "magnetic_order": "none"}, "notes_on_the_results": {"notes": ["Its phonons live so long that scattering by electrons, which is left out, may well dominate. So the conductivity may be several times too high, and fall too fast with temperature.", "The conductivity would be 10% higher without four-phonon scattering, and 1% lower in the relaxation-time approximation.", "Our own correction for the longest sound waves, which phono3py's mesh samples poorly, gives 11% of the conductivity.", "Tunnelling isn't calculated again for the mean values without four-phonon scattering, with one isotope of each element and in grains, but is held at 0.22 W/(m K).", "By the fitted force constants, the lowest optical mode at Γ is 90 cm⁻¹, moving the atoms mostly along c, with 95% of its kinetic energy on Ta (87% on Ta2); and the lowest mode of the waves that double the cell, at q = (1/2, 1/2, 0), is 57 cm⁻¹, moving the atoms mostly along c, with 94% of its kinetic energy on Ta (93% on Ta2).", "A separate calculation of its harmonic spectrum, by frozen waves, found no imaginary mode at its own wavevectors.", "The remaining notes are on the crystal's structure and ground state.", "The crystal lies 53 meV per atom above another structure of this formula, a measured one (COD 1528331) in space group I4/mcm too but with its atoms arranged differently.", "Spin–orbit coupling takes the ground state's density of states at the Fermi level from 0.42 to 0.33 per eV per atom."]}, "run_times": {"this_property": ["Drawing of randomly displaced supercells: 2 s on 4 vCPUs (AMD EPYC).", "r²SCAN single point, 72 runs: from 19 s (48 atoms, 30 k-points) to 99 s (80 atoms, 36 k-points) on 16 vCPUs (AMD EPYC), summing to 60 min.", "phono3py and FourPhonon, phonon Boltzmann transport with three-phonon scattering and randomly sampled four-phonon processes, after a fit of force constants to given forces (16 atoms, 450 three-phonon q-points): 2.0 min on 16 vCPUs (AMD EPYC).", "Together these used 16 vCPU-hours."]}}